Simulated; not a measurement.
{"formula": "ScPSe3S", "space_group": "P-1", "property": "Bader charges", "method": {"name": "r²SCAN+rVV10, with Bader's analysis of the density", "program": "our DFT code", "known_error": "In our tests on over 100 crystals, our DFT code's and VASP's mean charges of an element differed by 0.01 e in the median, and by about 0.3 e at most, in perchlorates, where our DFT code's match a calculation with all the electrons."}, "notes": ["Sites are numbered by element in the order of the structure's list, and are given only where an element's atoms differ by 0.05 e or more.", "A Bader charge is not an oxidation state: in a salt it's usually smaller, and in an alloy it also counts how the atoms share the space.", "Our own script averages the atoms' charges, and gives any maximum of the density on a bond between two like atoms of a non-metal or metalloid to those atoms.", "The remaining notes are on the crystal's structure and ground state.", "The gap in r²SCAN+rVV10 is typically 20 to 30% too narrow, by our tests."], "caution": "The crystal's structure or ground state is in some doubt; see the notes after the results.", "values": {"mean_charges_e": {"Sc": 1.81, "P": 0.75, "Se": -0.56, "S": -0.88}, "charges_of_unlike_sites_e": {"Se1": -0.6, "Se2": -0.49, "Se3": -0.59}, "mean_basin_volumes_Å3": {"Sc": 10.9, "P": 13.4, "Se": 31.3, "S": 29.0}}, "structure": {"cell": {"a": 6.48, "b": 6.682, "c": 6.927, "alpha": 84.7, "beta": 88.02, "gamma": 80.59}, "sites": [["Sc", "2i", 0.2011, 0.1986, 0.0659], ["P", "2i", 0.3123, 0.7652, 0.8136], ["Se", "2i", 0.0771, 0.0421, 0.7405], ["Se", "2i", 0.4099, 0.2683, 0.373], ["Se", "2i", 0.4096, 0.7825, 0.1144], ["S", "2i", 0.1223, 0.5477, 0.8011]], "relaxed_in": "r²SCAN+rVV10", "starting_structure": "a calculated one from the Open Quantum Materials Database"}, "ground_state": {"method": "r²SCAN+rVV10", "program": "our DFT code", "energy_above_hull_meV_per_atom": 8, "magnetic_order": "none"}, "notes_on_the_results": {"notes": ["The remaining notes are on the crystal's structure and ground state.", "Another structure of this formula, one from OQMD in space group P-1 too but with its atoms arranged differently, lies 7 meV per atom below the crystal."]}, "run_times": {"this_property": ["Our DFT code, r²SCAN+rVV10 single point with Bader charges (12 atoms, 144 k-points): 17 s on 16 vCPUs (AMD EPYC)."]}}